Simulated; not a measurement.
{"formula": "Ca3AgSn2", "space_group": "Pnma", "property": "Bader charges", "method": {"name": "r²SCAN, with Bader's analysis of the density", "program": "our DFT code", "known_error": "In our tests on over 100 crystals, our DFT code's and VASP's mean charges of an element differed by 0.01 e in the median, and by about 0.3 e at most, in perchlorates, where our DFT code's match a calculation with all the electrons."}, "notes": ["Sites are numbered by element in the order of the structure's list, and are given only where an element's atoms differ by 0.05 e or more.", "A Bader charge is not an oxidation state: in a salt it's usually smaller, and in an alloy it also counts how the atoms share the space.", "Our own script averages the atoms' charges, and gives any maximum of the density on a bond between two like atoms of a non-metal or metalloid to those atoms.", "Electrons between the atoms, as in an electride, count as an atom's unless the density has a maximum there.", "The values leave out spin–orbit coupling."], "values": {"mean_charges_e": {"Ca": 1.35, "Ag": -0.81, "Sn": -1.62}, "charges_of_unlike_sites_e": {"Sn1": -1.97, "Sn2": -1.27}, "mean_basin_volumes_Å3": {"Ca": 16.3, "Ag": 28.0, "Sn": 47.1}}, "structure": {"cell": {"a": 12.622, "b": 4.833, "c": 11.202}, "sites": [["Ca", "4c", 0.0471, 0.25, 0.1264], ["Ca", "4c", 0.2224, 0.25, 0.8143], ["Ca", "4c", 0.3611, 0.25, 0.0812], ["Ag", "4c", 0.1108, 0.25, 0.4026], ["Sn", "4c", 0.3123, 0.25, 0.5138], ["Sn", "4c", 0.4881, 0.25, 0.8252]], "relaxed_in": "r²SCAN", "starting_structure": "a calculated one from the Alexandria database"}, "ground_state": {"method": "r²SCAN", "program": "our DFT code", "energy_above_hull_meV_per_atom": 38, "magnetic_order": "none"}, "run_times": {"this_property": ["Our DFT code, r²SCAN single point with Bader charges (24 atoms, 120 k-points): 63 s on 16 vCPUs (Intel Xeon)."]}}